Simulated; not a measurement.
{"formula": "BaSi2TeO8", "space_group": "C2/m", "property": "elastic stiffness", "method": {"name": "r²SCAN, from the stresses under strains of about 1% with the atoms relaxed, at 0 K", "program": "dft", "known_error": "In our tests of r²SCAN on semiconductors and insulators without moments, the bulk modulus was typically 6% from the measured one (167 crystals), and the shear modulus 4%, mostly too high (57)."}, "notes": ["The constants are the independent ones, in Voigt's notation, with x along a and y in the plane of a and b.", "The first three moduli are a polycrystal's, as Hill's means of Reuss's and Voigt's bounds, and they give the sound speeds and the Debye temperature. The hydrostatic bulk modulus is a single crystal's, in the limit of zero pressure. The minimum conductivity is Cahill's estimate of what vibrations alone would carry in the same solid fully disordered, at high temperature, and isn't the crystal's.", "An elastically stable crystal can still have unstable vibrations.", "The values leave out spin–orbit coupling.", "The remaining notes are on the crystal's structure and ground state.", "The gap in r²SCAN is typically 20 to 30% too narrow, by our tests."], "caution": "Some of these results are doubtful; see the notes after them.", "structure": {"cell": {"a": 8.085, "b": 5.261, "c": 7.992, "beta": 93.94}, "sites": [["Ba", "2a", 0, 0, 0], ["Si", "4i", 0.3669, 0, 0.7025], ["Te", "2c", 0, 0, 0.5], ["O", "4i", 0.2318, 0, 0.5405], ["O", "4i", 0.3119, 0, 0.8867], ["O", "8j", 0.0153, 0.2472, 0.3259]], "relaxed_in": "r²SCAN", "starting_structure": "a calculated one from the Alexandria database"}, "values": {"bulk_modulus_GPa": 69.8, "shear_modulus_GPa": 48.2, "young_modulus_GPa": 118, "poisson_ratio": 0.22, "elastically_stable": true, "elastic_constants_GPa": {"C11": 111, "C12": 61.0, "C13": 23.6, "C22": 238, "C23": 45.7, "C33": 116, "C44": 44.7, "C55": 45.8, "C66": 54.4, "C15": -18.4, "C25": -21.7, "C35": -20.6, "C46": -15.2}, "density_g_per_cm3": 4.4, "hydrostatic_bulk_modulus_GPa": 59.0, "bulk_modulus_bounds_GPa": [59.0, 80.6], "shear_modulus_bounds_GPa": [45.1, 51.3], "universal_anisotropy_index": 1.1, "bulk_over_shear_modulus": 1.45, "young_moduli_along_x_y_z_GPa": [91.4, 194, 101], "linear_compressibilities_along_x_y_z_per_TPa": [7.78, 1.38, 7.78], "longitudinal_sound_speed_km_per_s": 5.52, "transverse_sound_speed_km_per_s": 3.31, "mean_sound_speed_km_per_s": 3.66, "debye_temperature_K": 451, "minimum_lattice_thermal_conductivity_W_per_m_K": 1.2}, "ground_state": {"method": "r²SCAN", "program": "dft", "energy_above_hull_meV_per_atom": 68, "magnetic_order": "none"}, "notes_on_the_results": {"notes": ["The crystal is so anisotropic that its polycrystal's bulk modulus, and what follows from that, is only a rough guide."]}, "run_times": {"this_property": ["r²SCAN relaxation in a fixed cell for the elastic constants, 9 runs (12 atoms, 108 k-points): from 5 s (1 step) to 22 s (6 steps) on 16 vCPUs (Intel Xeon), summing to 1.9 min."]}}